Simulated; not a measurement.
{"formula": "Ag2Mo2O7", "space_group": "C2/m", "property": "refractive index and optical absorption", "method": {"name": "r²SCAN by independent particles, moved to HSE06's gap, without excitons, local fields, phonons or spin–orbit coupling", "program": "dft", "known_error": "In our tests on 54 crystals with direct gaps over 1.2 eV, it missed the refractive index measured below the gap by 3% on average, while Abbe numbers were about a quarter too high, and absorption near the edge was often only half the measured."}, "notes": ["The onsets share the error of HSE06's gap. In our tests on 25 oxides of early transition metals to which it gave 2 to 4 eV, HSE06 missed the measured gap, mostly an edge of absorption, by 0.4 eV on average, and was usually too wide.", "Coordinates of k are in the reciprocal axes of the conventional cell.", "The remaining notes are on the crystal's structure and ground state.", "r²SCAN puts Cu's and Ag's filled d levels too high, so such a compound's gap is typically 0.8 to 1.5 eV too narrow, and can close."], "caution": "The crystal's structure or ground state is in some doubt; see the notes after the results.", "values": {"refractive_index_at_long_wavelengths": 2.16, "electronic_permittivity": 4.66, "refractive_index_at_589_nm": 2.27, "refractive_index_at_589_nm_by_polarisation": {"at 14° from a": 2.11, "along b": 2.31, "at 25° from c": 2.39}, "birefringence_at_long_wavelengths": 0.236, "birefringence_at_589_nm": 0.282, "abbe_number": 12, "onset_of_direct_absorption_at_1_per_μm_eV": 3.33, "onset_above_band_gap_eV": 0.09, "onset_of_direct_absorption_at_10_per_μm_eV": 3.45, "direct_absorption_at_589_nm_per_μm": 0, "efficiency_of_an_ideal_solar_cell_0.5_μm_thick_by_direct_absorption_percent": 2.1}, "structure": {"cell": {"a": 7.443, "b": 8.647, "c": 5.481, "beta": 101.52}, "sites": [["Ag", "4g", 0, 0.2967, 0], ["Mo", "4i", 0.2335, 0, 0.4213], ["O", "2c", 0, 0, 0.5], ["O", "4i", 0.3994, 0, 0.6971], ["O", "8j", 0.2483, 0.1653, 0.2427]], "relaxed_in": "r²SCAN", "starting_structure": "a calculated one from the Alexandria database"}, "ground_state": {"method": "r²SCAN", "program": "dft", "energy_above_hull_meV_per_atom": 22, "magnetic_order": "none"}, "notes_on_the_results": {"notes": ["Every transition is moved up by 1.07 eV, which makes the least direct gap 3.30 eV, as in HSE06. The band gap in HSE06 is 3.25 eV, and without phonons nothing is absorbed between the two.", "The transition across r²SCAN's least direct gap, at the zone-boundary point k = (0, 1, 0), is weak: its Kane energy 2|p|²/m is 0.07 eV, as a mean over polarisations. The first transition at that point whose mean Kane energy is 1 eV or more lies 1.67 eV higher.", "Some polarisation reaches 1 per μm at 3.32 eV, and at 3.41 eV all of them do, a spread of 0.10 eV. The first polarisation lies along b and the last perpendicular to the bc plane, 90° apart.", "Up to 10 eV, the mean ε₂, smoothed by 0.1 eV, has peaks of 4.1 at 4.0 eV, 3.7 at 4.8 eV, 5.3 at 6.8 eV and 4.4 at 9.5 eV.", "The remaining notes are on the crystal's structure and ground state.", "The crystal lies 22 meV per atom above another structure of this formula, one from Alexandria in space group P-1."]}, "run_times": {"this_property": ["HSE06 single point with band energies (11 atoms, 54 k-points, bands at 7 k-points): 16 s on 16 vCPUs (AMD EPYC).", "r²SCAN single point with independent-particle optics (11 atoms, 96 k-points, 24-point k-mesh for the optics, 101 bands, k·p interpolation between the k-points): 39 s on 4 vCPUs (AMD EPYC).", "r²SCAN single point with independent-particle optics (11 atoms, 96 k-points, 1 k-point for the optics, 27 empty bands): 16 s on 4 vCPUs (AMD EPYC).", "Together these used 7.9 vCPU-minutes."]}}